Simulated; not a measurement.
{"formula": "Sn2OClF", "space_group": "Cmme", "property": "band gap", "method": {"name": "HSE06, without phonons or spin–orbit coupling, but for the values that name the coupling", "program": "dft", "known_error": "In our tests on 31 oxides and halides of Zn, Cd, Ga, In, Ge, Sn or Sb, HSE06's gap was nearly always narrower than the measured one, by 0.55 eV on average."}, "notes": ["HSE06's band edges were sought on its k-mesh, at points where the ground state's bands lie at or near their edges, and where its own levels pointed to a narrower gap. So a place that symmetry doesn't fix is usually taken from those bands, and is only rough.", "The change that spin–orbit coupling makes to the gap is from HSE06 made self-consistent with it.", "Coordinates of k are in the reciprocal axes of the conventional cell."], "structure": {"cell": {"a": 5.621, "b": 12.229, "c": 5.664}, "sites": [["Sn", "8m", 0, 0.1023, 0.217], ["O", "4a", 0.25, 0, 0], ["Cl", "4g", 0, 0.25, 0.7882], ["F", "4b", 0.25, 0, 0.5]], "relaxed_in": "r²SCAN", "starting_structure": "a calculated one, made by putting other elements into a structure from the Materials Project or the Crystallography Open Database and relaxing it with the learned potential PET-OMat"}, "values": {"band_gap_eV": 2.69, "gap_type": "indirect, but nearly direct", "valence_top_at": "near k = (0.24, 0, 0)", "conduction_bottom_at": "Γ", "least_direct_gap_eV": 2.71, "least_direct_gap_at": "Γ", "band_gap_with_spin_orbit_eV": 2.67, "least_direct_gap_with_spin_orbit_eV": 2.7}, "ground_state": {"method": "r²SCAN", "program": "dft", "energy_above_hull_meV_per_atom": 39, "band_gap_eV": 2.22, "band_gap_with_spin_orbit_eV": 2.2, "magnetic_order": "none"}, "notes_on_the_results": {"notes": ["At their nearest, the two edges' k-points lie 0.27 Å⁻¹ apart."]}, "run_times": {"this_property": ["HSE06 single point with band energies, 2 runs (10 atoms): 9 s (3×3×3 k-mesh, bands at 1 k-point) and 17 s (48 k-points, bands at 3 k-points) on 16 vCPUs (Intel Xeon).", "HSE06+SOC single point with band energies (10 atoms, 3×3×3 k-mesh, bands at 1 k-point): 86 s on 16 vCPUs (Intel Xeon).", "Together these used 30 vCPU-minutes."]}}